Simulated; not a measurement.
{"formula": "YIrPdIn", "space_group": "F-43m", "property": "relaxed structure and formation energy", "method": {"name": "r²SCAN", "program": "our DFT code", "known_error": "On alloys and other crystals with few anions or none in our tests, it missed measured formation enthalpies by 0.05 eV per atom and volumes by 1.5% on average. Its competing phases and elements may have used any of our builds. Put on one zero, their energies agreed within 0.13 meV per atom in nine of ten, but about one magnetic run in fifty ended in another state."}, "notes": ["A learned potential took the relaxation's first steps, and DFT finished it. No distortion of lower symmetry was looked for, except any that an order of spins or orbitals brings, so the crystal may be unstable against one.", "The values with spin–orbit coupling rest on a further run, with no atom moved. All the others leave it out. In our tests on six compounds, our DFT code and VASP differed by 0.01 eV per atom on average in the coupling's effect on the formation energy.", "The hull is built from a list of measured and predicted phases of these elements, in the same method. Most of those were relaxed by a learned potential and then loosely by DFT, which in a few left the potential's cell as it was.", "In our tests the cohesive energies of 22 transition metals missed by 0.4 eV per atom on average, and a compound carries its elements' errors in proportion.", "The states at the Fermi level are averaged over about 0.1 eV.", "Our list of phases has no other structure of this formula, so none was compared."], "values": {"formation_energy_eV_per_atom": -0.718, "energy_above_hull_meV_per_atom": 99, "cohesive_energy_eV_per_atom": 5.15, "band_gap_eV": 0.0, "states_at_fermi_level_per_eV_per_atom": 0.46, "unenhanced_sommerfeld_coefficient_mJ_per_K2_per_mol_of_atoms": 1.09, "density_g_per_cm3": 11.15, "volume_Å3_per_atom": 18.71, "magnetic_order": "none", "formation_energy_with_spin_orbit_eV_per_atom": -0.702, "band_gap_with_spin_orbit_eV": 0.0, "states_at_fermi_level_with_spin_orbit_per_eV_per_atom": 0.5, "dimensions_of_bonding": 3, "is_polar": false, "nearest_neighbours_Å": {"Ir–In": 2.9, "Y–Ir": 2.9, "Y–Pd": 2.9}, "neighbours": {"Y": "4 Ir at 2.90 Å, 4 Pd at 2.90 Å and 6 In at 3.34 Å", "Ir": "4 In at 2.90 Å, 4 Y at 2.90 Å and 6 Pd at 3.34 Å", "Pd": "4 Y at 2.90 Å, 4 In at 2.90 Å and 6 Ir at 3.34 Å", "In": "4 Ir at 2.90 Å, 4 Pd at 2.90 Å and 6 Y at 3.34 Å"}, "lowest_mixture_of_other_formulas": [{"formula": "YPd3In2", "space_group": "Pnma", "share_of_atoms": 0.404, "formation_energy_eV_per_atom": -0.791, "structure_is_by_analogy": true}, {"formula": "YIr2", "space_group": "Fd-3m", "share_of_atoms": 0.288, "formation_energy_eV_per_atom": -0.872, "structure_is_from": "the Materials Project"}, {"formula": "Y3Ir2PdIn3", "space_group": "P-62m", "share_of_atoms": 0.26, "formation_energy_eV_per_atom": -0.844, "structure_is_from": "OQMD"}, {"formula": "Pd2In3", "space_group": "P-3m1", "share_of_atoms": 0.048, "formation_energy_eV_per_atom": -0.556, "structure_is_from": "the Materials Project"}], "energy_above_that_mixture_meV_per_atom": 99}, "structure": {"cell": {"a": 6.689}, "sites": [["Y", "4a", 0, 0, 0], ["Ir", "4c", 0.25, 0.25, 0.25], ["Pd", "4d", 0.75, 0.75, 0.75], ["In", "4b", 0.5, 0.5, 0.5]], "relaxed_in": "r²SCAN", "before_relaxation": {"source": "a calculated one from the Alexandria database", "space_group": "F-43m", "cell": {"a": 6.743}, "sites": [["Y", "4a", 0, 0, 0], ["Ir", "4c", 0.25, 0.25, 0.25], ["Pd", "4d", 0.75, 0.75, 0.75], ["In", "4b", 0.5, 0.5, 0.5]]}}, "notes_on_the_results": {"notes": ["The formation energy is relative to hcp Y (ferromagnetic in r²SCAN, unlike the real metal; the moments lower that metal by about 40 meV per Y atom), fcc Ir, fcc Pd (ferromagnetic in r²SCAN, unlike the real metal; the moments lower that metal by about 10 meV per Pd atom) and tetragonal In.", "No lower state came from starting with parallel or opposed spins."]}, "run_times": {"relaxation_and_ground_state": ["The learned potential PET-MAD, first guess at the structure, which DFT may not use (4 atoms): 9 s on 4 vCPUs (AMD EPYC).", "Our DFT code, r²SCAN single point, 8 runs: from 6 s (4 atoms, 432 k-points, light settings) to 26 s (8 atoms, 256 k-points, spin-polarised, light settings) on 4 vCPUs (Intel Xeon), summing to 97 s.", "Our DFT code, r²SCAN relaxation, 2 runs (4 atoms): 10 s (8×8×8 k-mesh, 3 steps) and 26 s (14×14×14 k-mesh, 4 steps) on 4 vCPUs (Intel Xeon).", "Our DFT code, r²SCAN single point with band energies (4 atoms, 9×9×9 k-mesh, bands at 108 k-points): 14 s on 4 vCPUs (Intel Xeon).", "Our DFT code, r²SCAN single point with density of states (4 atoms, 12×12×12 k-mesh): 19 s on 4 vCPUs (Intel Xeon).", "Our DFT code, r²SCAN+SOC single point with density of states (4 atoms, 12×12×12 k-mesh): 8 s on 16 vCPUs (AMD EPYC).", "Together these used 14 vCPU-minutes."]}}